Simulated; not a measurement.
{"formula": "CaPtSi", "space_group": "P2_1/c", "property": "Seebeck coefficient against doping and temperature", "of": {"carriers": "electrons"}, "method": {"name": "Boltzmann equation at a constant relaxation time, on HSE06's bands with spin–orbit coupling, as our own script fitted them to its levels and r²SCAN's", "program": "The DFT code and BoltzTraP2 26.3.1", "known_error": "In our tests on five undoped semimetals at 300 K, it had the wrong sign in two, and missed the measured coefficients by 8 to 79 μV/K, while it gave another, Fe₂VAl, a false gap of about 1 eV. In later tests with the DFT code on ScAs and WSi₂, whose bands overlap by over 1 eV, it had the right signs, and missed their small coefficients by up to 7 μV/K. Our only test on a doped crystal whose bands overlap by over 0.1 eV in r²SCAN was Cu₃SbSe₄, which is really a semiconductor, and there it missed measured coefficients by up to 370 μV/K."}, "notes": ["Each mass is that of one parabolic band with as many electrons and the same conductivity or Seebeck coefficient. Those are of the electrons alone, and count the undoped crystal's own among them.", "The values without an axis are for grains of all orientations side by side. In so low a symmetry the axes are the conductivity's principal ones, which are found anew at each doping and temperature.", "While one sign of carrier conducts, the coefficient depends on how the relaxation time changes with energy, and not on its length. The second set of values has scattering in proportion to the density of states, which in doped crystals missed measurements by more, nearly always falling short, and sometimes had the wrong sign. Among undoped semimetals it had the measured sign in CoSi, NbP, NbAs, TaAs and ScAs, but on r²SCAN's bands not in Fe₂VAl.", "Doping only moves the Fermi level in the static crystal's bands, which is crude at 10²¹ per cm³. Phonon drag and polarons are left out, and whether the crystal can be so doped or so heated isn't calculated.", "The remaining notes are on the crystal's structure and ground state.", "A real form can lie above another if it is made at high pressure or temperature. DFT can also misrank two forms, as r²SCAN puts rutile above anatase, and hcp Co above bcc."], "caution": "Some of these results are doubtful; see the notes after them.", "structure": {"cell": {"a": 5.935, "b": 5.9, "c": 7.699, "beta": 117.79}, "sites": [["Ca", "4e", 0.2039, 0.1299, 0.3868], ["Pt", "4e", 0.3759, 0.6078, 0.3095], ["Si", "4e", 0.2381, 0.6221, 0.5556]], "relaxed_in": "r²SCAN", "starting_structure": "a calculated one from the Materials Project"}, "values": {"seebeck_coefficient_microvolt_per_K": null}, "ground_state": {"method": "r²SCAN", "program": "dft", "energy_above_hull_meV_per_atom": 23, "magnetic_order": "none"}, "notes_on_the_results": {"notes": ["The fit to HSE06's levels misses by more than our check allows. The interpolation puts a band edge 78 meV beyond every calculated level, which is more than our check allows. So the figures are only a guide, and aren't counted as this crystal's values.", "The bands are r²SCAN's, corrected by a fit to HSE06's own levels at 64 k-points. Near the edges the fit misses a point that is left out of it by about 65 meV, on average.", "The bands have an overlap of 0.75 eV, against an overlap of 0.60 eV in r²SCAN with spin–orbit coupling. A narrow gap or an overlap can change much with the method, and these results with it. HSE06 was made self-consistent on a thin k-mesh, which can widen a narrow gap by about 0.05 eV.", "Within 0.3 eV of their bottom, the conduction bands have minima at a point near k = (0.18, 0, −0.05) (2 valleys) and at a point near k = (0.21, 0, −0.47) (2 valleys, 0.18 eV higher). Here k is in the reciprocal axes of the conventional cell. Valleys with a barrier of under 15 meV between them count as one.", "BoltzTraP2 interpolated the bands from 841 k-points that symmetry leaves distinct, and misses further points in and around the overlap by about 7 meV.", "If the real crystal has a gap, even HSE06 may leave it too narrow or closed, since the structure was relaxed without one, which can move the bonds that set it.", "The undoped crystal's own electrons and holes change the coefficient by 10 μV/K or more up to 10²¹ per cm³ at 300 K, up to 10²¹ at 600 K and up to 10²¹ at 900 K, and the second set's often at heavier doping and lower temperature too. Those values, of which some even have their sign reversed, hang on the overlap, and on giving electrons and holes the same relaxation time.", "The undoped values hang on the overlap, and the coefficient above all on the assumption that electrons and holes have the same relaxation time. At 300 K the two sets disagree even in its sign, so the bands alone don't settle it.", "The highest power factor is sought among the dopings of 10¹⁷ to 10²¹ per cm³ that give the coefficient the carriers' own sign, and leave the Fermi level within 0.5 eV of the overlap. At 300 and 900 K it is still rising at one of those limits. At 600 K there is no such doping. At 300 and 900 K its coefficient is under 100 μV/K in size, so the carriers' own conduction of heat would leave a poor thermoelectric.", "The remaining notes are on the crystal's structure and ground state.", "The crystal lies 23 meV per atom above another structure of this formula, one from the Materials Project in space group P2_13."]}, "run_times": {"this_property": ["r²SCAN+SOC single point with band energies, 14 runs (12 atoms, 252 k-points): from 24 s (bands at 10 k-points) to 56 s (bands at 98 k-points) on 16 vCPUs (AMD EPYC), summing to 10 min.", "Gaussian-process model of a hybrid's correction to the bands, 5 runs: 2 s each on 4 vCPUs (AMD EPYC), summing to 10 s.", "HSE06+SOC single point with band energies, 5 runs (12 atoms, 3×3×3 k-mesh, light settings): from 81 s (bands at 9 k-points) to 2.0 min (bands at 12 k-points) on 16 vCPUs (AMD EPYC), summing to 9.0 min.", "BoltzTraP2, band interpolation and Boltzmann transport (12 atoms, 11 bands, 841 irreducible k-points): 32 s on 4 vCPUs (AMD EPYC).", "BoltzTraP2, band interpolation and search for valleys (12 atoms, 11 bands, 841 irreducible k-points): 24 s on 4 vCPUs (AMD EPYC).", "Together these used 5.1 vCPU-hours."]}}